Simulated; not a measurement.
{"formula": "Cs2Ce4Cu4S9", "space_group": "C2/m", "property": "relaxed structure and formation energy", "method": {"name": "r²SCAN", "program": "dft", "known_error": "On compounds other than oxides and halides in our tests, it missed measured formation enthalpies by 0.06 eV per atom and volumes by 1.6% on average. Its competing phases and elements may have used any of our builds. Put on one zero, their energies agreed within 0.13 meV per atom in nine of ten, but about one magnetic run in fifty ended in another state."}, "notes": ["The hull is built from a list of measured and predicted phases of these elements, in the same method. Most of those were relaxed by a learned potential and then loosely by DFT, which in a few left the potential's cell as it was.", "In our tests the cohesive energies of 22 transition metals missed by 0.4 eV per atom on average, and a compound carries its elements' errors in proportion.", "A label such as Ce1 counts that element's sites, in the structure's order.", "The formation energy is relative to bcc Cs, fcc Ce, fcc Cu and orthorhombic S₈.", "Our list of phases has no other structure of this formula, so none was compared.", "r²SCAN leaves the 4f electron of trivalent Ce at the Fermi level, which can make an insulator a metal. A partly filled 4f shell has several states in r²SCAN, and a calculation can end in one that is up to 0.1 eV per atom above the lowest.", "r²SCAN can give a metal moments that are too large, or that the real one lacks, and can choose the wrong order.", "The moment on Ce is the spin alone, without the orbital moment, which opposes the spin and is usually larger."], "caution": "Some of these results are doubtful; see the notes after them.", "structure": {"cell": {"a": 14.3, "b": 4.082, "c": 16.884, "beta": 107.07}, "sites": [["Cs", "4i", 0.0301, 0, 0.7631], ["Ce", "4i", 0.228, 0, 0.6016], ["Ce", "4i", 0.3481, 0, 0.9485], ["Cu", "4i", 0.2275, 0, 0.2071], ["Cu", "4i", 0.4288, 0, 0.5362], ["S", "2a", 0, 0, 0], ["S", "4i", 0.1404, 0, 0.4289], ["S", "4i", 0.2944, 0, 0.0982], ["S", "4i", 0.3322, 0, 0.7751], ["S", "4i", 0.4033, 0, 0.3898]], "relaxed_in": "r²SCAN", "before_relaxation": {"source": "a guess, made by putting other elements into a known structure and scaling its cell", "space_group": "C2/m", "cell": {"a": 14.493, "b": 4.112, "c": 16.664, "beta": 108.7}, "sites": [["Cs", "4i", 0.0283, 0, 0.7706], ["Ce", "4i", 0.231, 0, 0.6026], ["Ce", "4i", 0.3469, 0, 0.9466], ["Cu", "4i", 0.2468, 0, 0.2274], ["Cu", "4i", 0.4301, 0, 0.5385], ["S", "2a", 0, 0, 0], ["S", "4i", 0.1401, 0, 0.4266], ["S", "4i", 0.2917, 0, 0.0977], ["S", "4i", 0.3365, 0, 0.7762], ["S", "4i", 0.3937, 0, 0.3792]]}}, "values": {"formation_energy_eV_per_atom": -1.63, "energy_above_hull_meV_per_atom": 35, "cohesive_energy_eV_per_atom": 4.76, "band_gap_eV": 0.0, "states_at_fermi_level_per_eV_per_atom": 0.2, "unenhanced_sommerfeld_coefficient_mJ_per_K2_per_mol_of_atoms": 0.47, "density_g_per_cm3": 4.83, "volume_Å3_per_atom": 24.79, "magnetic_order": "ferromagnetic", "kind_of_order_is_decided_in_this_method": false, "net_moment_μB_per_formula_unit": 4.0, "dimensions_of_bonding": 3, "is_polar": false, "nearest_neighbours_Å": {"Cu–S": 2.27, "Ce–S": 2.8, "Cs–S": 3.44}, "neighbours": {"Cs": "9 S (7 at 3.44 to 3.63 and 2 at 4.15 to 4.27 Å), 3 Cu (1 at 3.86 and 2 at 3.93 Å) and 2 Cs at 4.08 Å [2 more Cu at 4.21 Å]", "Ce1": "6 S at 2.80 to 2.92 Å and 3 Cu (1 at 3.37 and 2 at 3.40 Å) [CeS₆ octahedron, angles 86 to 96°]", "Ce2": "6 S at 2.83 to 2.92 Å and 2 Cu at 3.25 Å [CeS₆ octahedron, angles 83 to 98°]", "Cu1": "3 S (2 at 2.27 and 1 at 2.31 Å) and 2 Ce at 3.25 Å [CuS₃, with angles of 111 and 128°]", "Cu2": "4 S (1 at 2.36, 1 at 2.39 and 2 at 2.42 Å), 1 Cu at 2.66 Å and 3 Ce (1 at 3.37 and 2 at 3.40 Å) [CuS₄ tetrahedron, angles 107 to 115°]", "S1": "4 Ce at 2.92 Å and 2 Cs at 4.15 Å", "S2": "2 Cu at 2.42 Å (115° apart), 3 Ce (1 at 2.82 and 2 at 2.92 Å) and 1 Cs at 3.44 Å", "S3": "1 Cu at 2.31 Å, 3 Ce (2 at 2.83 and 1 at 2.85 Å) and 2 Cs at 3.54 Å", "S4": "2 Cu at 2.27 Å (128° apart), 2 Ce at 2.87 Å and 2 Cs at 3.54 Å", "S5": "2 Cu at 2.36 and 2.39 Å (68° apart), 2 Ce at 2.80 Å and 2 Cs at 3.63 Å"}, "lowest_mixture_of_other_formulas": [{"formula": "CsCeCuS3", "space_group": "Cmcm", "share_of_atoms": 0.632, "formation_energy_eV_per_atom": -1.628, "structure_is_from": "the Materials Project"}, {"formula": "Ce2S3", "space_group": "Pnma", "share_of_atoms": 0.263, "formation_energy_eV_per_atom": -2.422, "structure_is_from": "the Materials Project"}, {"formula": "Cu", "share_of_atoms": 0.105}], "energy_above_that_mixture_meV_per_atom": 35}, "notes_on_the_results": {"notes": ["DFT reaches this structure both by itself and after a learned potential has taken the relaxation's first steps. No distortion of lower symmetry was looked for, except any that an order of spins or orbitals brings, so the crystal may be unstable against one.", "The states at the Fermi level are averaged over about 0.1 eV. Its bands overlap so little that this average may be what gives it most of them, so they and the Sommerfeld coefficient are only rough.", "Through its 6 S, Ce1 shares edges with 4 Ce and 3 Cu, and corners with 1 Ce (Ce–S–Ce 155°) and 6 Cu. Through its 6 S, Ce2 shares edges with 5 Ce and 2 Cu, and corners with 3 Ce (Ce–S–Ce 155 to 180°) and 1 Cu. Through its 3 S, Cu1 shares edges with 2 Ce, and corners with 3 Ce and 2 Cu (Cu–S–Cu 128°). Through its 4 S, Cu2 shares edges with 3 Ce and 1 Cu, and corners with 4 Ce and 2 Cu (Cu–S–Cu 115°). That count leaves out Cs.", "The magnetic order is undecided, since the lowest states are too close to rank with confidence.", "It has no gap, as the valence and conduction bands overlap, by at least 0.05 eV.", "Its bands, in r²SCAN, touch or overlap only slightly, and that functional can close a real gap."]}, "run_times": {"relaxation_and_ground_state": ["The learned potential PET-MAD, first guess at the structure, which DFT may not use (19 atoms): 9 s on 4 vCPUs (AMD EPYC).", "r²SCAN single point, 28 runs (spin-polarised): from 1.9 min (19 atoms, 96 k-points, light settings) to 44 min (19 atoms, 216 k-points) on 16 vCPUs, summing to 4.4 h.", "r²SCAN single point (19 atoms, 24 k-points, spin-polarised): 5.2 min on 4 vCPUs (Intel Xeon).", "r²SCAN single point (38 atoms, 144 k-points, spin-polarised): 27 min on 32 vCPUs (Intel Xeon).", "r²SCAN relaxation, 5 runs (spin-polarised): from 8.2 min (19 atoms, 40 k-points, 8 steps) to 40 min (38 atoms, 144 k-points, 6 steps) on 16 vCPUs (Intel Xeon), summing to 96 min.", "r²SCAN relaxation, 2 runs (spin-polarised): 44 min (19 atoms, 216 k-points, 5 steps) and 98 min (38 atoms, 144 k-points, 6 steps) on 32 vCPUs (Intel Xeon).", "r²SCAN single point, 9 runs (light settings): from 14 s (19 atoms, 80 k-points) to 3.0 min (38 atoms, 48 k-points, spin-polarised) on 16 vCPUs (Intel Xeon), summing to 16 min.", "r²SCAN single point with band energies (19 atoms, 288 k-points, bands at 155 k-points, spin-polarised): 10 min on 16 vCPUs (Intel Xeon).", "r²SCAN single point with band energies, 4 runs (19 atoms, 288 k-points, spin-polarised): from 13 min (bands at 22 k-points) to 17 min (bands at 155 k-points) on 32 vCPUs (Intel Xeon), summing to 60 min.", "r²SCAN single point with band energies, with its SCF unconverged, 4 runs (19 atoms, 288 k-points, spin-polarised): from 11 min (bands at 22 k-points) to 22 min (bands at 155 k-points) on 16 vCPUs (Intel Xeon), summing to 59 min.", "Together these used 240 vCPU-hours."]}}